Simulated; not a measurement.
{"formula": "SiO2", "space_group": "Cmce", "property": "orbital make-up of the electronic states", "method": {"name": "r²SCAN, with Löwdin's projections of the states", "program": "our DFT code", "known_error": "In our tests on 61 crystals, our DFT code and VASP agreed within 0.05 eV on a centre and 1 point on a share nine times in ten, but another choice of orbitals often changes a share by 10 to 60% of itself, and typically moves a centre by 0.1 eV, or by 0.3 for an early metal's d and 0.7 for a metal's p."}, "notes": ["Our DFT code projects the states on free atoms' orbitals, made orthogonal by Löwdin's method, and our own script averages over energy, so counts and shares are approximate.", "A shell's centre is the mean energy of the middle 80% of its filled states, over all its element's atoms, and its marks are the means around their 10% and 90% points. Its count includes its share of the bonds, so a formally empty shell has one too.", "What a shell has below the lowest energy that is counted, as in the 2s bands of N, O and F, is left out, so its count can be short.", "Energies are from the valence-band top, and states are counted down to −12 eV. A shell may have gaps between its marks, so its centre is a mean and needn't be a level. Weight in a distant band can pull a mark far out, and the centre too.", "The shares of the highest filled and the lowest empty state are means over any states that are degenerate with them. Those within 0.3 eV can differ, since a flatter band nearby can outweigh that state.", "The remaining notes are on the crystal's structure and ground state.", "The gap in r²SCAN is typically 20 to 30% too narrow, by our tests."], "caution": "Some of these results are doubtful; see the notes after them.", "values": {"filled_shells": {"Si 3p": {"electrons_per_atom": 0.9, "centre_eV": -4.78, "lower_mark_eV": -7.1, "upper_mark_eV": -1.9}, "O 2p": {"electrons_per_atom": 5.2, "centre_eV": -2.88, "lower_mark_eV": -7.1, "upper_mark_eV": -0.6}}, "shares_within_0.3_eV_of_the_valence_band_top_percent": {"O 2p": 99, "the rest": 1}, "shares_within_0.3_eV_of_the_conduction_band_bottom_percent": {"Si 3p": 7, "O 2p": 1, "the rest": 91}, "shares_of_the_highest_filled_state_percent": {"O 2p": 99, "the rest": 1}, "shares_of_the_lowest_empty_state_percent": {"O 2p": 1, "the rest": 99}}, "structure": {"cell": {"a": 9.068, "b": 10.15, "c": 8.954}, "sites": [["Si", "16g", 0.1699, 0.1353, 0.0921], ["O", "8c", 0.25, 0.25, 0], ["O", "8d", 0.1784, 0, 0], ["O", "8e", 0.25, 0.1147, 0.25], ["O", "8f", 0, 0.1756, 0.1199]], "relaxed_in": "r²SCAN", "starting_structure": "a calculated one from the Open Quantum Materials Database"}, "ground_state": {"method": "r²SCAN", "program": "our DFT code", "energy_above_hull_meV_per_atom": 20, "magnetic_order": "none"}, "notes_on_the_results": {"notes": ["The rest of the states lies in shells that aren't named, such as most elements' outer s, or in no orbital, as between the atoms. At the conduction-band bottom it is so large that the named shells are a poor description.", "The remaining notes are on the crystal's structure and ground state.", "The crystal lies 20 meV per atom above another structure of this formula, a measured one (COD 9005017) in space group P3_221."]}, "run_times": {"this_property": ["Our DFT code, r²SCAN single point with density of states (24 atoms, 48 k-points, 448-point k-mesh for the density of states): 30 s on 16 vCPUs (Intel Xeon)."]}}